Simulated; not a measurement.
{"formula": "Sr4Al6O12(SO4)", "space_group": "I-43m", "property": "electric field gradients and quadrupole couplings", "method": {"name": "r²SCAN", "program": "dft", "known_error": "In our tests on 74 crystals, 83 quadrupole couplings of various elements lay typically 10% from the measured ones, and within 25% four times in five, though small ones can be far off."}, "notes": ["The gradients are for atoms at rest. Vzz is the tensor's principal value of largest size. A coupling is the size of eQVzz/h, for the isotope's tabulated quadrupole moment Q (Stone, IAEA, INDC(NDS)-0833, 2021). A site's number counts its element's sites in the structure's order.", "The remaining notes are on the crystal's structure and ground state.", "A real form can lie above another if it is made at high pressure or temperature. DFT can also misrank two forms, as r²SCAN puts rutile above anatase, and hcp Co above bcc.", "The gap in r²SCAN is typically 20 to 30% too narrow, by our tests."], "caution": "The crystal's structure or ground state is in some doubt; see the notes after the results.", "values": {"sites": {"Sr": {"Vzz_1e21_V_per_m2": 8.03, "asymmetry": 0.0, "isotope": "87Sr", "quadrupole_coupling_size_MHz": 59.2, "highest_NQR_line_MHz": 9.87}, "Al": {"Vzz_1e21_V_per_m2": 1.07, "asymmetry": 0.0, "Vzz_axis": "along ⟨100⟩", "isotope": "27Al", "quadrupole_coupling_size_MHz": 3.79, "highest_NQR_line_MHz": 1.14}, "S": {"Vzz_1e21_V_per_m2": 0.0}, "O1": {"Vzz_1e21_V_per_m2": 12.4, "asymmetry": 0.0, "isotope": "17O", "quadrupole_coupling_size_MHz": 7.69, "highest_NQR_line_MHz": 2.31}, "O2": {"Vzz_1e21_V_per_m2": 2.4, "asymmetry": 0.32, "isotope": "17O", "quadrupole_coupling_size_MHz": 1.49, "highest_NQR_line_MHz": 0.437}}}, "structure": {"cell": {"a": 9.331}, "sites": [["Sr", "8c", 0.1966, 0.1966, 0.1966], ["Al", "12d", 0.25, 0.5, 0], ["S", "2a", 0, 0, 0], ["O", "8c", 0.4081, 0.4081, 0.4081], ["O", "24g", 0.153, 0.153, 0.454]], "relaxed_in": "r²SCAN", "starting_structure": "a calculated one from the Open Quantum Materials Database"}, "ground_state": {"method": "r²SCAN", "program": "dft", "energy_above_hull_meV_per_atom": 23, "magnetic_order": "none"}, "notes_on_the_results": {"notes": ["Among the atoms of Al, Vzz lies along 3 different directions.", "By Löwdin's projections, Al's p orbital along the axis of Vzz holds 0.38 electrons, and the two across it 0.42 each on average. These counts move charge from anions to cations, so they compare only between sites with like neighbours, and to about 0.03 electron. In our tests an imbalance of under 0.2 electron followed the gradient poorly.", "The remaining notes are on the crystal's structure and ground state.", "The crystal lies 23 meV per atom above another structure of this formula, in space group Aem2."]}, "run_times": {"this_property": ["r²SCAN single point with electric field gradients (27 atoms, 5×5×5 k-mesh): 14 s on 4 vCPUs (AMD EPYC).", "r²SCAN single point (27 atoms, 5×5×5 k-mesh): 21 s on 4 vCPUs (AMD EPYC).", "Together these used 2.3 vCPU-minutes."]}}